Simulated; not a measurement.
{"formula": "Li4UO5", "space_group": "I4/m", "property": "point defect", "of": {"defect": "interstitial U"}, "method": {"name": "r²SCAN supercell at one k-point, searched from several starting structures in PBEsol, corrected for its size, and set against HSE06's band edges", "program": "VASP 6.6.1, with our DFT code for the band edges and the permittivity, and pydefect 0.10.1 for the correction"}, "notes": ["Charges from +6 to +2 were calculated, in a supercell of 80 atoms whose images lie 9.5 Å apart. There, at one mean-value k-point, away from Γ, VASP relaxed 16 defect structures with PBEsol, and then, with r²SCAN, the best at each charge that the defect held. A relaxation stops, often at its first step in the second functional, once it is predicted to gain under 4 meV more in the first or 8 meV in the second, and that gain is counted. One that runs out of steps may have up to 50 meV left. The size correction (after Kumagai and Oba) uses a static permittivity of 13 to 22 by axis.", "The band edges are HSE06's, by our DFT code, 4.0 eV apart. Aligned by the mean electrostatic potential, HSE06's valence-band top lies 0.79 eV below r²SCAN's, and its conduction-band bottom 0.89 eV above r²SCAN's, whose gap is 2.36 eV with the supercell's settings. These values leave out spin–orbit coupling, which narrows the ground state's gap by 0.42 eV. Unless it is said below, a deep level stays put while those edges move, so its depth changes by that edge's shift.", "The remaining notes are on the crystal's structure and ground state.", "Where empty 5f levels set the gap, that in r²SCAN can be far narrower than a hybrid functional's, and we haven't tested it against measurement.", "With spin–orbit coupling a gap in r²SCAN is usually too narrow, so it needn't be nearer the real one than the gap without."], "caution": "Some of these results are doubtful; see the notes after them.", "structure": {"cell": {"a": 6.689, "c": 4.44}, "sites": [["Li", "8h", 0.1854, 0.4191, 0], ["U", "2a", 0, 0, 0], ["O", "2b", 0, 0, 0.5], ["O", "8h", 0.0868, 0.7112, 0]], "relaxed_in": "r²SCAN", "starting_structure": "a calculated one from the Materials Project"}, "values": {"stable_charges": null, "transition_levels": null, "formation_energy_with_fermi_level_at_valence_band_top_eV": null, "formation_energy_with_fermi_level_in_mid_gap_eV": null}, "ground_state": {"method": "r²SCAN", "program": "our DFT code", "energy_above_hull_meV_per_atom": 0, "magnetic_order": "none"}, "notes_on_the_results": {"notes": ["The defect's levels aren't settled, since at a charge of +2 a run didn't finish or didn't settle, and at a charge of +6 and +4 the whole cell rearranged. Started from the same rearrangement, the perfect supercell gains nothing that matters in PBEsol, so the rearrangement is the defect's own, and reaches too far for this cell.", "The study goes on without counting those runs of the defect, so none of the numbers below is settled. As the Fermi level rises through the gap, the defect's charge goes from +6 to +5, then +3, then +2, then +1, then 0. (+6/+5) lies 0.42 eV above the valence-band top and 3.61 eV below the conduction-band bottom. (+5/+3) lies 2.13 eV above the valence-band top and 1.90 eV below the conduction-band bottom. It takes more than one electron at once (negative U), and there the charge +4 lies 0.21 eV higher. (+3/+2) isn't settled: at a charge of +2, a state that holds its electron may be missing. (+2/+1) isn't settled: at a charge of +2, a state that holds its electron may be missing. (+1/0) isn't settled: at a charge of +1, a further electron may well be held like the one before it, but this method can't show by how much. It isn't known whether the defect can turn negative.", "At a charge of +3, with three unpaired electrons and 88% of the atoms' spin on four U, it has 6 O at 2.09 to 2.17 Å and 1 Li at 2.49 Å, and one Li atom has moved 2.3 Å away from it. At a charge of +5, with one unpaired electron and 87% of the atoms' spin on one U, it has 6 O at 2.08 to 2.16 Å, and one Li atom has moved 3.0 Å away from it. At a charge of +6, it has 6 O at 2.04 to 2.11 Å, and one Li atom has moved 3.0 Å away from it.", "Formation energy, not settled: 3.51 eV with the Fermi level in mid-gap (−7.00 eV at the valence-band top and 9.14 eV or less at the conduction-band bottom), under the conditions of growth that favour the defect most, with a chemical potential, counted from the element at 0 K, of −5.82 eV for U, in equilibrium with solid Li₆UO₆ from the Materials Project and solid Li₃UO₄ from the Materials Project. Under the conditions that favour it least, it costs 5.46 eV more. Where the energy is below zero, the defect would form until it had moved the Fermi level.", "At a charge of +4 the defect can capture an electron from the conduction-band bottom, which frees 2.11 eV. Its luminescence isn't settled, since its levels aren't, so these numbers are only for information. The atoms then move, by 0.8 amu^½ Å in mass-weighted distance, and give 0.47 eV to phonons, so the emission peaks at 1.65 eV. Of that relaxation, 0.30 eV is the correction for the cell's size, mostly for the ions' polarisation beyond it. The motion and its forces are only those within the cell. By the forces that set off that motion, the phonons' mean energy is 83 meV, and so the Huang–Rhys factor is 5.6. That makes the band 0.46 eV wide at half its height in the cold, and 0.48 eV at 300 K. The two states' parabolas cross 1.5 eV up, which is the classical barrier to capture without light. Any error in HSE06's gap passes into these energies. This capture is at the level (+4/+3), 1.92 eV above the valence-band top and 2.11 eV below the conduction-band bottom. That isn't among the levels above, since the state at a charge of +4 misses being stable by 0.21 eV where it comes nearest. In that state, with two unpaired electrons and 87% of the atoms' spin on two U, it has 6 O at 2.07 to 2.21 Å and 1 Li at 2.49 Å, and one Li atom has moved 2.3 Å away from it.", "At a charge of +6, +4 and +2 at least one starting structure didn't settle, or rearranged the whole cell, and is left out. Where U has a partly filled d or f shell, its levels are less sure, since r²SCAN misplaces such a shell. Much of the conduction-band bottom lies on U, whose 5f levels r²SCAN misplaces, so the defect's levels are less sure than usual. At a charge of +6 the correction for the cell's size is 7.6 eV. It takes the charge as a point, and hasn't been tested here at so high a charge, so what rests on that state is less sure than usual.", "These further numbers aren't settled. States at a charge of +6 and +4 aren't counted, since the whole cell rearranged. If they are counted, then by r²SCAN's own states, at +6, +5, +4, +3 and +2, (+6/+5) lies 1.18 eV above the valence-band top, (+5/+4) lies 1.50 eV above the valence-band top, (+4/+3) lies 1.27 eV below the conduction-band bottom and (+3/+2) lies 1.42 eV inside the conduction band. A carrier in a wide orbital is counted from its band edge there, and moves with it from r²SCAN to HSE06. The energy of so spread an electron depends on the cell. At its one k-point, the perfect crystal's lowest empty level lies 0.00 eV above the conduction-band bottom. The formation energy in mid-gap is then 2.99 eV, under the conditions of growth that favour the defect most.", "Each charge's spin was chosen at a k-point that splits degenerate levels, and in PBEsol unless another came close there, so a higher one may be the true one. Only its likeliest places were calculated, so a lower one may have been missed. At a charge of +3, +5 and +6 it has pushed one Li so far that it may have taken that atom's site, and left that atom as the interstitial. The two may then cost less apart. Only the nearest neighbours are listed, so longer bonds may be left out.", "The remaining notes are on the crystal's structure and ground state.", "Learned potentials relaxed some other structures of this formula and put them higher, and DFT didn't calculate them, so one may still be lower."], "on_the_method": {"known_error": "This sort of defect wasn't checked systematically, but donors' levels deeper than 0.1 eV were 0.4 eV from measured ones on average, and anion vacancies' 0.6 eV; formation energies were 0.5 eV off for Schottky and Frenkel pairs, nearly all in halides, and a like calculation of neutral oxygen vacancies was 0.8 eV off."}}, "run_times": {"this_property": ["Our DFT code, r²SCAN single point (10 atoms, 96 k-points): 4 s on 4 vCPUs (AMD EPYC).", "Our DFT code, HSE06 single point with band energies (10 atoms, 5×5×5 k-mesh, bands at 5 k-points): 42 s on 16 vCPUs (AMD EPYC).", "Our DFT code, r²SCAN single point with band energies (10 atoms, 7×7×7 k-mesh, bands at 4 k-points): 9 s on 4 vCPUs (AMD EPYC).", "Our DFT code, r²SCAN DFPT Γ-point phonons, permittivity and Born charges with their ground state (10 atoms, 160 k-points, 640-point k-mesh for the field's response in a reduced basis, 1,024-point k-mesh for the sum of the electric susceptibility): 1.9 min on 16 vCPUs (AMD EPYC).", "pydefect, finite-size charge corrections, 26 runs: 2 to 4 s each on 4 vCPUs, summing to 55 s.", "Its runs, timed or not, include those on the perfect crystal, and any on an element, but not those behind its hull of competing phases."]}}